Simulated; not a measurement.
{"conductor": "RuAl (CsCl type)", "boundary": "Σ7 (321)[-111] symmetric tilt boundary", "disorientation_deg": 38.2, "guest": "Al in place of Ru", "series": ["The resistance that guests add to the Σ7 (321)[-111] symmetric tilt boundary of RuAl (CsCl type)", "The resistance that Al adds to conductors' grain boundaries"], "method": "Landauer transmission at zero bias between two semi-infinite perfect crystals, from plane-wave PAW DFT in our DFT code, in r²SCAN, PBEsol and LAK (the meta-GGA of Lebeda, Aschebrock and Kümmel), all on one structure. The junction's potential comes from a slab of 122 atoms, with about 15 Å or more of each crystal, k-points that span 38 Å or more, a Gaussian smearing of 0.1 eV and no search for lower electronic states. Each crystal's potential comes from a bulk run of its own. The plane waves fade out smoothly around 450 eV in r²SCAN, 360 eV in PBEsol and 570 eV in LAK. The conductance per area, G, is averaged over the electrons' energies at 300 K, with the atoms at rest, and is summed over 499 inequivalent k-points in r²SCAN, which the program refined. With G₁ and G₂ the perfect crystals' ballistic conductances, the specific resistance is 1/G − (1/G₁ + 1/G₂)/2, a formula that takes the arriving electrons' directions to be randomised. 1 fΩ m² is 10⁻¹⁵ Ω m². Those sizes and methods are of the cell with 3.0 guests per nm². The clean boundary has the same cutoffs, in its own repeat.", "structure_found_by": "The clean boundary is flat, ordered and at 0 K. 764 trials on interatomic potentials, ranked by the learned potential PET-MAD, proposed its forms, at the crystal's own composition. r²SCAN relaxed the best in a periodic bicrystal, whose boundaries are about 12 Å apart, and this is the lowest that ended soundly, or the simplest that ties with it. It was then set between two perfect crystals at r²SCAN's lattice, which were held at the offset of that bicrystal's grains, and r²SCAN relaxed the 19 Å between them again, in a slab with about 7 Å or more of each. At 1.0 guests per nm², a learned potential proposed the guest's sites, r²SCAN relaxed 7 of them, and the lowest sound one was taken. Each denser cell starts from that site in a smaller repeat, with no new search, so it needn't be the lowest form at its coverage, and whether it would form wasn't calculated. Every cell was relaxed as a bicrystal with guests at one of its two boundaries, whose grains could part and slide, and then between perfect crystals as the clean one was. The guests are an ordered array, and not a random one. The dilute guest had no moment over 0.1 μB, so no cell has spin.", "tests": "On 15 ordered grain boundaries in 11 conductors, 25 Å of each crystal in the slab changed the resistance by at most 0.5%. Relaxing a region about 10 Å thicker around each of those boundaries changed its resistance by at most 2%. As a second code, SIESTA with TBtrans repeated 200 of our smaller ordered boundaries in PBEsol, on the same structures and by the same formula. Of those, 95 had a guest, and 183 were drawn at random. It gave no result on 2 more. Our DFT code's whole resistance differed from SIESTA's by a median 1.3%, and by at most 20%. In seven null tests, in which the guest was the host's own atom in a shaken supercell, the resistance came within 1.5% of the clean boundary's, and our margin for a real change is twice that. Without the refined run, what the guests add in the main method moved by a median 0.2% of the clean boundary's resistance, and by at most 3%, in 51 cells of 19 cases. A null test at copper's coherent twin was then 3.6% off, so without that run the margin is 7% at a boundary that reflects under a tenth.", "lab_check": "We found no usable measurement of what a known amount of an impurity adds to a boundary's resistance. On elemental metals' clean boundaries this method missed its lab check, as in earlier studies, since real polycrystals resisted up to several times as much.", "the_dilute_site": {"about": "In r²SCAN, PBEsol and RPBE, on r²SCAN's structures, scaled to each method's lattice, at a fixed length and at 0 K. A negative energy favours the boundary over the guest's lowest such site in the bulk. That form was also relaxed in a larger cell, of 432 sites, and these energies count from there. In 20 tests, twice the area moved such an energy by about 0.04 eV on average (3 to 6% of the mean size), and by 0.2 eV at most. The lab check above isn't of these energies.", "sort": "in place of Ru", "distance_from_the_boundary's_plane_A": 0.07}, "by_coverage": [{"guests_per_nm2": 1.0, "guests'_spacing_along_their_rows_and_between_those_A": [9.4, 10.6], "doubts": ["Some of these results are doubtful; see the notes after them."], "results": {"r²SCAN": {"specific_resistance_fOhm_m2": 1.12, "conductance_per_fOhm_m2": 0.5401, "perfect_crystal's_ballistic_conductance_per_fOhm_m2": 1.37, "percent_of_channels_reflected": 60.5, "program's_estimate_of_the_k_sum's_error_in_the_conductance_percent": 0.9}, "PBEsol": {"specific_resistance_fOhm_m2": 1.07, "conductance_per_fOhm_m2": 0.5539, "perfect_crystal's_ballistic_conductance_per_fOhm_m2": 1.37, "percent_of_channels_reflected": 59.5, "program's_estimate_of_the_k_sum's_error_in_the_conductance_percent": 0.9}, "LAK": {"specific_resistance_fOhm_m2": 1.18, "conductance_per_fOhm_m2": 0.5234, "perfect_crystal's_ballistic_conductance_per_fOhm_m2": 1.36, "percent_of_channels_reflected": 61.6, "program's_estimate_of_the_k_sum's_error_in_the_conductance_percent": 0.7}}, "clean_boundary's_specific_resistance_fOhm_m2": {"r²SCAN": 1.12, "PBEsol": 1.07, "LAK": 1.18}, "added_resistance_fOhm_m2": {"r²SCAN": 0.0, "PBEsol": 0.01, "LAK": 0.0}, "added_as_percent_of_the_clean": {"r²SCAN": 0, "PBEsol": 0, "LAK": 0}, "agreement": "The change is within our margin of 3% in every method.", "in_r²SCAN": {"guest's_neighbours_within_1.25_times_its_shortest_bonds_A": {"Al": [2.55, 2.55, 2.63, 2.63, 2.68, 2.71, 2.72], "Ru": [2.59, 2.67, 2.77, 2.79, 2.92]}, "widening_over_the_clean_boundary_A": 0.02, "grains'_slide_from_the_start_A": 0.02, "largest_change_in_a_distance_under_3.5_A_from_the_start_A": 0.07, "guest's_Bader_charge_e": 1.25}, "notes_on_the_results": {"doubts": ["In r²SCAN and PBEsol and LAK this cell or the clean one lacks the second, refined self-consistent run, so their difference is less sure."]}}, {"guests_per_nm2": 3.0, "guests'_spacing_along_their_rows_and_between_those_A": [5.2, 6.5], "doubts": ["Some of these results are doubtful; see the notes after them."], "results": {"r²SCAN": {"specific_resistance_fOhm_m2": 1.48, "conductance_per_fOhm_m2": 0.4515, "perfect_crystal's_ballistic_conductance_per_fOhm_m2": 1.37, "percent_of_channels_reflected": 67.0, "program's_estimate_of_the_k_sum's_error_in_the_conductance_percent": 0.7}, "PBEsol": {"specific_resistance_fOhm_m2": 1.41, "conductance_per_fOhm_m2": 0.4666, "perfect_crystal's_ballistic_conductance_per_fOhm_m2": 1.37, "percent_of_channels_reflected": 65.9, "program's_estimate_of_the_k_sum's_error_in_the_conductance_percent": 0.8}, "LAK": {"specific_resistance_fOhm_m2": 1.57, "conductance_per_fOhm_m2": 0.4346, "perfect_crystal's_ballistic_conductance_per_fOhm_m2": 1.36, "percent_of_channels_reflected": 68.1, "program's_estimate_of_the_k_sum's_error_in_the_conductance_percent": 0.8}}, "clean_boundary's_specific_resistance_fOhm_m2": {"r²SCAN": 1.12, "PBEsol": 1.07, "LAK": 1.18}, "added_resistance_fOhm_m2": {"r²SCAN": 0.36, "PBEsol": 0.34, "LAK": 0.39}, "added_as_percent_of_the_clean": {"r²SCAN": 33, "PBEsol": 32, "LAK": 33}, "agreement": "All 3 methods with a value have it raise the resistance, by 32% to 33%.", "in_r²SCAN": {"guest's_neighbours_within_1.25_times_its_shortest_bonds_A": {"Al": [2.56, 2.56, 2.57, 2.61, 2.64, 2.7, 2.74], "Ru": [2.59, 2.7, 2.77, 2.79, 2.99]}, "widening_over_the_clean_boundary_A": 0.06, "grains'_slide_from_the_start_A": 0.05, "largest_change_in_a_distance_under_3.5_A_from_the_start_A": 0.17, "guest's_Bader_charge_e": 1.28}, "notes_on_the_results": {"doubts": ["In r²SCAN and PBEsol and LAK this cell or the clean one lacks the second, refined self-consistent run, so their difference is less sure."]}}], "the_boundary": {"about": "In r²SCAN, for the clean boundary in the periodic bicrystal. A bond joins unlike atoms within 3.23 Å. An atom is disturbed if its neighbours lie, as a root mean square, over a tenth of the shortest bond from their places in either grain.", "lattice_constants_A": [2.983, 2.983, 2.983], "energy_J_m2": 1.542, "excess_volume_A3_per_A2": 0.24, "repeat's_area_A2": 33.3, "the_boundary's_plane_is": "no mirror or glide plane", "disturbed_atoms_per_nm2": 36.0, "net_bonds_missing_per_nm2": 9.0, "shortest_distances_A": {"bicrystal": {"Al–Al": 2.7, "Al–Ru": 2.43, "Ru–Ru": 2.59}, "bulk": {"Al–Al": 2.98, "Al–Ru": 2.58, "Ru–Ru": 2.98}}}, "structure_at_3.0_guests_per_nm2": {"guest's_place_among_the_atoms_between_counted_from_0": 22, "repeat_in_the_plane_A": [[5.1668, 0.0, 0.0], [1.7223, 6.4441, 0.0]], "lower_crystal": {"fills_the_heights_below_A": 3.222, "vectors_A": [[-5.1668, 0.0, 0.0], [-1.7223, -6.4441, 0.0], [1.7223, 2.3015, 0.7972]], "atoms_A": [["Ru", 1.755, 6.364, 6.013], ["Al", 2.616, 6.825, 8.404]]}, "atoms_between_A": [["Al", 6.063, 5.903, 3.624], ["Ru", 3.484, 5.906, 3.619], ["Al", 0.904, 1.768, 4.432], ["Ru", 3.486, 1.759, 4.423], ["Al", 2.594, 4.053, 5.198], ["Ru", 5.183, 4.063, 5.212], ["Al", 4.342, 6.374, 6.017], ["Ru", 1.763, 6.366, 6.009], ["Ru", 1.753, 2.229, 6.837], ["Al", 4.351, 2.216, 6.838], ["Ru", 3.44, 4.504, 7.572], ["Al", 6.035, 4.539, 7.588], ["Ru", 3.487, 0.384, 8.395], ["Al", 0.902, 0.376, 8.414], ["Al", 2.689, 2.693, 9.252], ["Ru", 5.275, 2.719, 9.27], ["Al", 4.223, 4.939, 9.842], ["Ru", 1.657, 4.975, 10.077], ["Al", 4.459, 0.949, 10.683], ["Ru", 1.924, 0.819, 10.816], ["Al", 0.991, 2.945, 11.822], ["Ru", 3.574, 3.124, 12.076], ["Al", 5.184, 5.376, 12.183], ["Al", 2.625, 5.484, 12.188], ["Ru", 1.75, 1.022, 13.455], ["Al", 4.321, 1.103, 13.61], ["Ru", 1.527, 5.14, 14.278], ["Al", 4.104, 5.166, 14.496], ["Ru", 5.189, 2.919, 15.0], ["Al", 2.602, 2.862, 15.034], ["Al", 0.775, 0.568, 15.883], ["Ru", 3.367, 0.579, 15.904], ["Ru", 3.316, 4.687, 16.736], ["Al", 5.904, 4.718, 16.741], ["Al", 4.247, 2.409, 17.447], ["Ru", 1.644, 2.411, 17.459], ["Ru", 5.081, 0.109, 18.287], ["Al", 2.494, 0.117, 18.284], ["Al", 2.464, 4.236, 19.106], ["Ru", 5.052, 4.247, 19.095], ["Al", 0.781, 1.952, 19.863], ["Ru", 3.362, 1.947, 19.872], ["Al", 5.938, 6.089, 20.676], ["Ru", 3.355, 6.09, 20.678], ["Al", 4.207, 3.784, 21.479], ["Ru", 1.626, 3.783, 21.48]], "upper_crystal": {"fills_the_heights_above_A": 21.872, "vectors_A": [[5.1668, 0.0, 0.0], [1.7223, 6.4441, 0.0], [-1.7223, -2.3015, 0.7972]], "atoms_A": [["Ru", 3.355, 0.562, 15.893], ["Al", 2.494, 0.102, 18.285]]}}, "run_times": ["r²SCAN relaxation between two leads, in our DFT code (82 atoms): 14 s on one H200.", "r²SCAN relaxation of a bicrystal and its third vector, in our DFT code, 2 runs (180 atoms): 147 to 335 s each on 32 vCPUs (AMD EPYC, Intel Xeon).", "r²SCAN relaxation between two leads, in our DFT code, 2 runs (82 to 246 atoms): 82 to 339 s each on 32 vCPUs (AMD EPYC).", "r²SCAN transmission in our DFT code (366 atoms): 439 s on one H100.", "PBEsol transmission in our DFT code (366 atoms): 377 s on one H100.", "LAK transmission in our DFT code (366 atoms): 548 s on one H100.", "r²SCAN transmission in our DFT code, 2 runs (122 atoms): 830 to 1,322 s each on 32 vCPUs (Intel Xeon).", "PBEsol transmission in our DFT code, 2 runs (122 atoms): 525 to 816 s each on 32 vCPUs (AMD EPYC, Intel Xeon).", "LAK transmission in our DFT code, 2 runs (122 atoms): 1,176 to 1,526 s each on 32 vCPUs (AMD EPYC 9755, Intel Xeon).", "r²SCAN relaxation of a bicrystal and its third vector, in our DFT code, 2 runs (60 atoms): 90 to 143 s each on 16 vCPUs (AMD EPYC 9755, Intel Xeon 6975P-C)."]}